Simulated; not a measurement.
{"material": "amorphous Ta₄₃Zr₃₈Ti₁₉ oxide", "nominal_atomic_percent": {"O": 68.9, "Ta": 13.37, "Ti": 5.91, "Zr": 11.82}, "how_its_cells_were_made": "The learned potential PET-MAD-S 1.6 cooled 6 melts of about 102 atoms (starting temperature 4200 to 4400 K) at 91 to 97 K/ps, with its pressure corrected to DFT's, to 45% of their starting temperature, and then to 300 K in a few ps. VASP, in r²SCAN+rVV10 without spin, then relaxed each glass's atoms and volume at 0 K. Springs kept the hot anions from pairing. So fast a quench leaves more disorder than a real glass has, and the composition may really crystallise or unmix.", "cells": 6, "density": {"method": "The volume that VASP's r²SCAN+rVV10 gave after the learned potential's quench.", "known_error": "It was 4% from the measured density (root mean square) in 45 oxide glasses and dense films.", "g_per_cm3": 6.49}, "thermal_conductivity": {"method": "Calculated by the harmonic theory of Allen and Feldman, in r²SCAN+rVV10 without spin, by our plane-wave PAW DFT code. That relaxed each cell's atoms again at its volume, to 0.003 eV/Å, and found its force constants by perturbation theory, at 500 eV and Γ. They were interpolated to 4×4×4 wavevectors, with the long-ranged forces of the Born charges. A mode's diffusivity sums its couplings to the others by the heat flux, and we gave that sum's delta function a Gaussian's standard deviation of 1.1 to 1.2 meV, which is four spacings of the lower half of the modes. The modes have Bose–Einstein statistics, and the structure is frozen at every temperature. Anharmonicity, the long free paths of sound waves, any electrons' heat and a film's interfaces are left out.", "known_error": "It usually reads low, and it failed its check on films. For about 55 bulk oxide glasses at room temperature, it gave a median 0.8 of the measured value, and 0.65 to 1.1 for eight in ten. About a quarter of those were measured as diffusivities, which we multiplied by our own heat capacities. For 19 oxide and nitride films the median was 0.8 too, but that range was 0.5 to 1.6, and it predicted the changes between one laboratory's films no better than assuming none. In–Zn and In–Ga–Zn oxides read 0.45 to 0.75, and no oxide of Hf or Zr could be checked. Other temperatures are nearly unchecked, and the cold values can be much lower still, as Si₃N₄'s was at 100 K.", "numerical_tests": "In tests on three to fourteen oxide cells each, other k-points, a higher cutoff or HSE06 moved the value at 300 K by under 2%. Twice the atoms moved Al₂O₃'s by 2%, and SiO₂'s by −1 ± 8%. VASP's force constants, with our own sum, agreed within 3% in two cells.", "cautions": ["Some of these results are doubtful; see the notes after them."], "at_300_k_w_per_m_k": 0.866, "its_standard_error_over_the_cells": 0.02, "by_cell_at_300_k_w_per_m_k": {"1": 0.843, "2": 0.901, "3": 0.833, "4": 0.896, "5": 0.911, "6": 0.81}, "thermal_diffusivity_at_300_k_mm2_per_s": 0.353, "by_temperature_w_per_m_k": {"100 K": 0.415, "150 K": 0.583, "200 K": 0.708, "250 K": 0.799, "300 K": 0.866, "400 K": 0.951, "500 K": 1.0, "600 K": 1.03}, "notes_on_the_results": {"cautions": ["In cell 2, some interpolated modes away from Γ are imaginary, and are left out."]}}, "minimum_thermal_conductivity": {"method": "Cahill and Pohl's formula, for comparison, with the speeds of sound from Voigt's averages of VASP's r²SCAN+rVV10 elastic constants. For those a learned potential proposed how the ions follow a strain.", "known_error": "For about 75 oxides and nitrides, the value at 300 K was a median 1.0 times the measured one, and 0.7 to 1.6 for eight in ten. Such cells' Young's moduli average about a fifth under the measured ones, so the speeds are probably a tenth low.", "longitudinal_and_transverse_speeds_km_per_s": [4.76, 2.5], "at_300_k_w_per_m_k": 0.91, "at_high_temperature_w_per_m_k": 1.0}, "thermodynamics": {"method": "Our harmonic sums over the same r²SCAN+rVV10 modes of our DFT code, at constant volume.", "known_error": "They weren't checked against measurements. They leave out anharmonicity, expansion, the glass transition and the configurational entropy.", "heat_capacity_j_per_g_k": {"100 K": 0.152, "150 K": 0.232, "200 K": 0.295, "250 K": 0.343, "300 K": 0.378, "400 K": 0.424, "500 K": 0.451, "600 K": 0.467}, "vibrational_entropy_at_300_k_j_per_k_and_mole_of_atoms": 19.1, "zero_point_energy_mev_per_atom": 71.4}, "vibrations": {"method": "Our sums over the same harmonic r²SCAN+rVV10 modes and Allen–Feldman diffusivities of our DFT code, with the cells pooled. A participation ratio is 1 where all atoms share a mode's energy equally.", "known_error": "They weren't checked against measurements. In four cells of various glasses, VASP's wavenumbers agreed within about 5 cm⁻¹ (root mean square). So small a cell describes the lowest band poorly, and overstates a localised mode's participation ratio.", "columns": ["per cent of the modes", "their mean diffusivity in mm²/s", "per cent of the conductivity at 300 K", "their mean participation ratio at Γ", "per cent of the infrared intensity at Γ, by the Born charges of every cell"], "by_wavenumber_per_cm": {"0 to 50": [1.8, 0.904, 6.1, 0.21, 0.1], "50 to 100": [6.6, 0.511, 12.8, 0.24, 0.7], "100 to 150": [8.2, 0.416, 12.7, 0.3, 1.4], "150 to 200": [8.9, 0.367, 11.8, 0.39, 3.0], "200 to 250": [8.9, 0.337, 10.4, 0.41, 6.5], "250 to 300": [8.4, 0.328, 9.1, 0.42, 9.4], "300 to 350": [7.6, 0.315, 7.5, 0.4, 9.9], "350 to 400": [7.1, 0.296, 6.2, 0.38, 8.7], "400 to 450": [6.7, 0.275, 5.1, 0.36, 9.4], "450 to 500": [6.5, 0.263, 4.3, 0.31, 9.6], "500 to 550": [5.6, 0.256, 3.3, 0.27, 8.6], "550 to 600": [4.7, 0.277, 2.7, 0.26, 8.0], "600 to 650": [4.5, 0.278, 2.4, 0.26, 7.9], "650 to 700": [3.8, 0.286, 1.9, 0.24, 6.0], "700 to 750": [2.5, 0.318, 1.2, 0.24, 3.2], "750 to 800": [2.4, 0.357, 1.1, 0.26, 2.6], "800 to 850": [2.2, 0.3, 0.8, 0.19, 2.1], "850 to 900": [2.0, 0.219, 0.5, 0.14, 1.3], "900 to 950": [1.4, 0.129, 0.2, 0.08, 1.2], "950 to 1000": [0.4, 0.083, 0.0, 0.05, 0.5]}}, "dielectric_response": {"method": "Perturbation theory in r²SCAN+rVV10 by our DFT code, on a shifted 2×2×2 mesh, with the ions' part from the harmonic modes at Γ. One soft mode can dominate that part in a cell, so these are medians over every cell.", "known_error": "These weren't themselves checked against measurements. In 356 oxide cells both constants were a median 2% above those of a method in VASP, whose static constant erred by about 25% against measured oxides. That one was 1.6 to 1.8 times too high for five of nine films with much La or Zr, and only 0.4 to 0.6 of the four highest measured constants, those of Nb₂O₅, SrTa₂O₆, LaLuO₃ and a bismuth borate.", "electronic_dielectric_constant": 4.76, "static_dielectric_constant": 23.9, "mean_born_charges_e": {"O": -2.54, "Ta": 6.17, "Ti": 4.94, "Zr": 5.46}}, "run_times": ["r²SCAN+rVV10 relaxation, perturbation theory with a field and Allen–Feldman sums in our DFT code, 6 runs (96 to 103 atoms): 498 to 769 s each on 16 vCPUs (AMD EPYC)."]}